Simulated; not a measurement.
{"formula": "EuRh3B", "space_group": "Pm-3m", "property": "electric field gradients and quadrupole couplings", "method": {"name": "r²SCAN", "program": "dft", "known_error": "In our tests on 74 crystals, none a known magnet or with a U, 83 quadrupole couplings lay typically 10% from the measured ones, but small ones can be far off, and in four salts with nearly degenerate d orbitals Fe's Mössbauer splittings were mostly 1.6 to 3 times too large."}, "notes": ["The gradients are for atoms at rest. Vzz is the tensor's principal value of largest size.", "Spin–orbit coupling is left out, which can move the gradients at and beside Eu. In our tests it moved some heavy elements' by next to nothing, and Bi's in Bi₂Se₃ by over half.", "The gradients are those of the magnetic state, whose order, uneven filling of the orbitals or slight distortion can give a site a gradient or an asymmetry that the structure's symmetry forbids. Where it makes a site's atoms differ, the largest is given.", "The remaining notes are on the crystal's structure and ground state.", "r²SCAN puts Eu's filled 4f levels too high, which narrows the gap of a compound of divalent Eu or closes it, and its volume can be 5% too small. It also binds trivalent Eu too weakly, by about 0.6 eV for each Eu atom beyond its usual error, in our test against measurement.", "r²SCAN can give a metal moments that are too large, or that the real one lacks, and can choose the wrong order."], "values": {"sites": {"Eu": {"Vzz_1e21_V_per_m2": 0.0}, "Rh": {"Vzz_1e21_V_per_m2": -6.66, "asymmetry": 0.0, "Vzz_axis": "along ⟨100⟩ (towards a neighbouring B)"}, "B": {"Vzz_1e21_V_per_m2": 0.0}}}, "structure": {"cell": {"a": 4.218}, "sites": [["Eu", "1a", 0, 0, 0], ["Rh", "3c", 0, 0.5, 0.5], ["B", "1b", 0.5, 0.5, 0.5]], "relaxed_in": "r²SCAN", "starting_structure": "a measured one from the Crystallography Open Database"}, "ground_state": {"method": "r²SCAN", "program": "dft", "energy_above_hull_meV_per_atom": 29, "magnetic_order": "ferromagnetic"}, "notes_on_the_results": {"notes": ["Among the atoms of Rh, Vzz lies along 3 different directions.", "By Löwdin's projections, Rh's d orbitals hold 8.25 electrons, and dxy + dx²−y² − (dxz + dyz)/2 − dz² is +0.33, with z along the axis of Vzz. These counts move charge from anions to cations, so they compare only between sites with like neighbours, and to about 0.03 electron. A positive imbalance makes Vzz more positive, but uneven p orbitals, which aren't counted, often outweigh it."]}, "run_times": {"this_property": ["r²SCAN single point with electric field gradients, 2 runs (5 atoms, spin-polarised): 41 s (2,916 k-points) and 77 s (5,324 k-points) on 4 vCPUs (AMD EPYC).", "r²SCAN single point (5 atoms, 12×12×12 k-mesh, spin-polarised): 51 s on 4 vCPUs (AMD EPYC).", "Together these used 11 vCPU-minutes."]}}